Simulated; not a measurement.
{"property": "charge levels of a point defect", "host": "litharge-type SnO", "formula": "SnO", "space_group": "P4/nmm", "defect": "Y on a site of Sn", "symbol": "Y_Sn", "method": "The defects' values and the gaps are calculated by DFT, and not measured. The main ones are the hybrid HSE06's, with r²SCAN's beside them where those were obtained. The program is the DFT code, a plane-wave PAW code, at 420 eV, with one mean-value k-point in each supercell. In every functional the cell is held at r²SCAN's lattice, and the host's sites and the distances between them are r²SCAN's. At each charge r²SCAN relaxed many starts in the small cell (sites, bonds made or broken, spins and random moves), and the best of those in the main cell. HSE06 then relaxed the best few at the charges that might be stable, with further starts where a carrier might settle on one atom. Charged cells have Kumagai and Oba's correction (Phys. Rev. B 89, 195205), by our own code, with the static permittivity. Band edges are the perfect crystal's in the same functional, a hybrid's from a coarse mesh plus r²SCAN's change to a fine one, and they aren't shifted to the measured gap. As a check of the size, r²SCAN's lowest structures were relaxed again in the large cell. There is no spin–orbit coupling, dispersion term or vibrational energy. Each run's spin is collinear and fixed. Open shells with no net spin were tried only on dangling bonds in a covalent crystal, or where some moments had turned over by themselves. Holes on separate anions were mostly tried only with parallel spins, so their net spin is undecided.", "known_error": "Against 60 measured levels of pairs, most of them in Si and none a deep one in an oxide, this method's HSE06 missed by 0.09 eV on average and by at most 0.42, so close levels or spins may be in the wrong order, and 14 of the 60 came out metastable or at or beyond a band's edge. Against 18 measured binding energies HSE06 missed by 0.21 eV on average and by at most 0.74, nearly always binding too strongly. Other functionals' values weren't checked against measurements. Levels in wide-gap oxides and nitrides are probably less sure, since they move with the share of exact exchange. The large cell moved about 95% of r²SCAN's levels and bindings by 0.09 eV or less, though it tends to move a layered host's further. Searching 61 defects again, with three times the random moves, found a lower state in HSE06 for 5 of them, by 0.2 to 0.5 eV, and at 7 of 183 stable charges.", "definitions": "Each charge has the lowest sites, shape and spin that were found for it, so a level may join states on unlike sites. Levels are thermodynamic. Stable charges, structures and unlabelled values are HSE06's. A level at or just beyond an edge is of a localised state, and may lie inside the real gap, above all where HSE06's is too narrow. Another functional's values are for the same charges, from its own valence band, and may lie outside its own gap. They're left out where no such state was obtained in it, or its lowest isn't counted. A state isn't counted if a carrier has over 30% of its weight spread on the far half of the atoms, so shallow, hydrogen-like levels are missing, and such a donor or acceptor shows as charged across the gap. Nor is one in which the host breaks down at an extreme charge, by joining its anions with more holes than the parts bring or by further atoms leaving their sites, though most that have a milder charge's shape do count, as do most pairs with v_O at +2. Such states weren't searched in full. A state's energy is its cell's less the perfect cell's, with its electrons exchanged at the valence band's top and no reservoir for its atoms. Its nearest atoms are in Å from its middle. An atom's moment is the spin in its share of the cell, which can be a neighbour's dangling bond's. A small v is a vacancy.", "notes_with_values_in_HSE06_unless_they_name_another_method": [], "band_gap_eV": {"HSE06": 0.61, "r2SCAN": 0.37}, "stable_charges_in_HSE06": [1], "charge_transition_levels": [], "states": [{"method": "HSE06", "charge": 1, "stable_for_fermi_levels_eV": [0.0, 0.61], "net_spin_μB": 0, "structure": "One Y lies on a 4-fold site of Sn, with 4 O at 2.20 Å.", "energy_eV": {"HSE06": 2173.026}, "of_which_Kumagai_Oba_correction_eV": 0.097, "nearest_atoms": ["Y 0.00 0.00 0.00", "O 1.93 0.01 1.04", "O -1.93 -0.01 1.05", "O 0.01 -1.94 1.04", "O -0.01 1.94 1.04"], "next_state_found": {"method": "HSE06", "higher_by_eV": {"HSE06": 0.28}, "net_spin_μB": 0, "structure": "One O lies between the sites, with 3 Sn at 2.22 to 2.34 Å, 1 Y at 2.36 Å and 2 O at 2.65 Å. One Y lies on a 4-fold site of Sn, with 5 O at 2.21 to 2.36 Å. A 4-fold site of O is empty, 1.73 Å from the O and 4.07 Å from the Y. Those two atoms are 2.36 Å apart."}}, {"method": "HSE06", "charge": 0, "stable_for_fermi_levels_eV": null, "net_spin_μB": 1, "structure": "One Y lies on a 4-fold site of Sn, with 4 O at 2.20 to 2.21 Å. Its largest moments, in μB, are 0.24 on Y.", "energy_eV": {"HSE06": 2173.979}, "of_which_Kumagai_Oba_correction_eV": 0}], "search": {"charges_tried": [-1, 0, 1], "r2SCAN_relaxations_in_the_small_cell": 198, "r2SCAN_relaxations_in_the_main_cell": 9, "HSE06_relaxations": 4}, "host_crystal": {"lattice": "relaxed in r²SCAN", "primitive_cell_Å": ["3.8076 0.0000 0.0000", "0.0000 3.8076 0.0000", "0.0000 0.0000 4.9395"], "atoms_Å": ["Sn 0.9519 0.9519 1.1471", "Sn 2.8557 2.8557 3.7924", "O 2.8557 0.9519 0.0000", "O 0.9519 2.8557 0.0000"], "static_permittivity_in_r2SCAN_xx_yy_zz": [20.8, 20.8, 11.6], "supercells": {"small": {"atoms": 72, "nearest_image_Å": 11.3}, "main": {"atoms": 120, "nearest_image_Å": 13, "matrix": [[-1, -2, 2], [2, 1, 2], [-2, 3, 0]], "k_point": [0.23, -0.23, -0.25]}, "large": {"atoms": 240, "nearest_image_Å": 17}}}, "run_times": ["search of many r²SCAN relaxations, four at a time, in the small cell, 3 runs (72 atoms): 1,297 to 1,953 s each on 16 vCPUs (AMD EPYC).", "r²SCAN relaxation, in the main cell, 10 runs: 53 to 553 s each on 8 vCPUs (AMD EPYC, Intel Xeon).", "HSE06 band edges, in the primitive cell (4 atoms): 7 s on 32 vCPUs (AMD EPYC).", "r²SCAN band edges, in the primitive cell, 2 runs (4 atoms): 6 to 8 s each on 32 vCPUs (AMD EPYC).", "HSE06 relaxation, in the main cell, 5 runs: 6 to 14 s each on one H100.", "r²SCAN relaxation, in the large cell, 3 runs: 5 to 16 s each on one H100."]}